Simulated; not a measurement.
{"formula": "KAsF6", "space_group": "R-3m", "property": "point defect", "of": {"defect": "Cl on F's site"}, "method": {"name": "r²SCAN supercell at one k-point, searched from several starting structures in PBEsol, corrected for its size, and set against HSE06's band edges", "program": "VASP 6.6.1, with our DFT code for the band edges and the permittivity, and pydefect 0.10.1 for the correction"}, "notes": ["Charges from +2 to −2 were calculated, in a supercell of 64 atoms whose images lie 9.8 Å apart. There, at one mean-value k-point, away from Γ, VASP relaxed 17 defect structures with PBEsol, and then, with r²SCAN, the best at each charge that the defect held. A relaxation stops, often at its first step in the second functional, once it is predicted to gain under 4 meV more in the first or 8 meV in the second, and that gain is counted. One that runs out of steps may have up to 50 meV left. The size correction (after Kumagai and Oba) uses a static permittivity of 4.6 to 5.3 by axis.", "An electron that might trap itself beside it wasn't sought. Only the nearest neighbours are listed, so longer bonds may be left out.", "The remaining notes are on the crystal's structure and ground state.", "A measured crystal that otherwise matches it is reported with a distortion to a lower symmetry, which the calculated one lacks.", "The gap of a halide in r²SCAN is typically 25 to 35% too narrow, by our tests."], "caution": "Some of these results are doubtful; see the notes after them.", "structure": {"cell": {"a": 7.376, "c": 7.153}, "sites": [["K", "3a", 0, 0, 0], ["As", "3b", 0, 0, 0.5], ["F", "18h", 0.1104, 0.8896, 0.6424]], "relaxed_in": "r²SCAN", "starting_structure": "a calculated one from the Materials Project"}, "values": {"stable_charges": null, "transition_levels": null, "formation_energy_with_fermi_level_at_valence_band_top_eV": null, "formation_energy_with_fermi_level_in_mid_gap_eV": null}, "ground_state": {"method": "r²SCAN", "program": "our DFT code", "energy_above_hull_meV_per_atom": 0, "magnetic_order": "none"}, "notes_on_the_results": {"notes": ["The band edges are HSE06's, by our DFT code, 8.0 eV apart. Aligned by the mean electrostatic potential, HSE06's valence-band top lies 1.17 eV below r²SCAN's, and its conduction-band bottom 0.51 eV above r²SCAN's, whose gap is 6.28 eV with the supercell's settings. Unless it is said below, a deep level stays put while those edges move, so its depth changes by that edge's shift.", "The defect's levels aren't settled, since at a charge of −2 the whole cell rearranged. Started from the same rearrangement, the perfect supercell gains nothing that matters in PBEsol, so the rearrangement is the defect's own, and reaches too far for this cell.", "The study goes on without counting those runs of the defect, so none of the numbers below is settled. As the Fermi level rises through the gap, the defect's charge goes from +2 to +1, then 0, then −1, then −2. (+2/+1) lies 0.81 eV above the valence-band top and 7.16 eV below the conduction-band bottom. (+1/0) lies 1.82 eV above the valence-band top and 6.14 eV below the conduction-band bottom. (0/−1) lies 7.30 eV above the valence-band top and 0.66 eV below the conduction-band bottom. (−1/−2) lies 7.75 eV above the valence-band top and 0.21 eV below the conduction-band bottom.", "At a charge of 0, it has 1 As at 2.17 Å and 2 K at 3.01 Å, where F had 1 As at 1.74 Å and 2 K at 2.85 to 2.92 Å. At a charge of −1, with one unpaired electron and 50% of the atoms' spin on one As and one Cl, it has 1 As at 2.40 Å, 2 K at 2.84 to 2.96 Å and 3 F at 2.85 to 2.91 Å, where F had 1 As at 1.74 Å, 2 K at 2.85 to 2.92 Å and 2 F at 2.87 Å, and lies 0.4 Å off the site. At a charge of +1, with one unpaired electron and 71% of the atoms' spin on one Cl, it has 1 As at 2.38 Å, 7 F at 2.47 to 2.87 Å and 2 K at 2.98 to 3.17 Å, where F had 1 As at 1.74 Å, 4 F at 2.44 to 2.48 Å and 2 K at 2.85 to 2.92 Å, and lies 0.4 Å off the site. At a charge of +2, it has 2 F at 1.83 to 1.94 Å, where F had 1 As at 1.74 Å (of which 1 As is now 2.65 Å away), and lies 0.7 Å off the site, and 2 F atoms have moved 0.8 to 0.9 Å towards the defect's site. At a charge of −2, it has 1 As at 2.54 Å, 2 K at 2.83 to 2.91 Å and 3 F at 2.88 to 3.00 Å, where F had 1 As at 1.74 Å, 2 K at 2.85 to 2.92 Å and 3 F at 2.87 to 3.09 Å, and lies 0.6 Å off the site.", "Formation energy, not settled: 0.99 eV with the Fermi level in mid-gap (−1.64 eV at the valence-band top and 0.12 eV at the conduction-band bottom), under the conditions of growth that favour the defect most, with chemical potentials, counted from the elements at 0 K, of −1.20 eV for Cl and −2.86 eV for F, in equilibrium with Cl₂ gas at 1000 K and 1 bar and solid KAsF₄ (structure by analogy). Where the energy is below zero, the defect would form until it had moved the Fermi level.", "At a charge of +1 the defect can capture an electron from the conduction-band bottom, which frees 6.14 eV. Its luminescence isn't settled, since its levels aren't, so these numbers are only for information. The atoms then move, by 4.9 amu^½ Å in mass-weighted distance, and give 1.91 eV to phonons, so the emission peaks at 4.23 eV. Of that relaxation, 0.63 eV is the correction for the cell's size, mostly for the ions' polarisation beyond it. The motion and its forces are only those within the cell. By the forces that set off that motion, the phonons' mean energy is 48 meV, and so the Huang–Rhys factor is 40. That makes the band 0.71 eV wide at half its height in the cold, and 0.83 eV at 300 K. The two states' parabolas cross 2.3 eV up, which is the classical barrier to capture without light. Any error in HSE06's gap passes into these energies.", "At a charge of −1 and −2 at least one starting structure didn't settle, or rearranged the whole cell, and is left out. That near the conduction-band bottom, and at so high a charge, (−1/−2) may not lie in the gap at all, given the error of the correction for the cell's size.", "These further numbers aren't settled. Another state at a charge of −2 isn't counted, since the whole cell rearranged. If it is counted, then by r²SCAN's own states, at +2, +1, 0, −1 and −2, (−1/−2) lies 0.53 eV below the conduction-band bottom.", "Another form of this crystal is 2 meV per atom lower, so this one may be unstable to a distortion that this supercell can't hold."], "on_the_method": {"known_error": "This sort of defect wasn't checked systematically, but donors' levels deeper than 0.1 eV were 0.4 eV from measured ones on average, and anion vacancies' 0.6 eV; formation energies were 0.5 eV off for Schottky and Frenkel pairs, nearly all in halides, and a like calculation of neutral oxygen vacancies was 0.8 eV off."}}, "run_times": {"this_property": ["Our DFT code, r²SCAN single point (8 atoms, 100 k-points): 7 s on 4 vCPUs (AMD EPYC).", "Our DFT code, HSE06 single point (8 atoms, 54 k-points): 8 s on 16 vCPUs (AMD EPYC).", "Our DFT code, r²SCAN single point with band energies (8 atoms, 160 k-points, bands at 4 k-points): 10 s on 4 vCPUs (AMD EPYC).", "Our DFT code, r²SCAN DFPT Γ-point phonons, permittivity and Born charges with their ground state (8 atoms, 100 k-points, further k-points of its own for the field's response): 16 s on 16 vCPUs (AMD EPYC).", "pydefect, finite-size charge corrections, 19 runs: 2 to 3 s each on 4 vCPUs (AMD EPYC), summing to 48 s.", "Its runs, timed or not, include those on the perfect crystal, and any on an element, but not those behind its hull of competing phases."]}}